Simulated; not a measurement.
{"formula": "ScCu3Zn9", "space_group": "C2/m", "property": "Bader charges", "method": {"name": "r²SCAN, with Bader's analysis of the density", "program": "our DFT code", "known_error": "In our tests on over 100 crystals, our DFT code's and VASP's mean charges of an element differed by 0.01 e in the median, and by about 0.3 e at most, in perchlorates, where our DFT code's match a calculation with all the electrons."}, "notes": ["Sites are numbered by element in the order of the structure's list, and are given only where an element's atoms differ by 0.05 e or more.", "A Bader charge is not an oxidation state: in a salt it's usually smaller, and in an alloy it also counts how the atoms share the space.", "Our own script averages the atoms' charges, and gives any maximum of the density on a bond between two like atoms of a non-metal or metalloid to those atoms.", "Electrons between the atoms, as in an electride, count as an atom's unless the density has a maximum there."], "structure": {"cell": {"a": 4.889, "b": 12.213, "c": 6.567, "beta": 111.92}, "sites": [["Sc", "2a", 0, 0, 0], ["Cu", "2c", 0, 0, 0.5], ["Cu", "4e", 0.25, 0.25, 0], ["Zn", "2d", 0, 0.5, 0.5], ["Zn", "8j", 0.1093, 0.3919, 0.2123], ["Zn", "8j", 0.1659, 0.1752, 0.3434]], "relaxed_in": "r²SCAN", "starting_structure": "a calculated one from the Alexandria database"}, "values": {"mean_charges_e": {"Sc": 1.56, "Cu": -0.32, "Zn": -0.07}, "charges_of_unlike_sites_e": {"Cu1": -0.36, "Cu2": -0.3, "Zn1": -0.11, "Zn2": -0.11, "Zn3": -0.01}, "mean_basin_volumes_Å3": {"Sc": 12.1, "Cu": 13.3, "Zn": 14.4}}, "ground_state": {"method": "r²SCAN", "program": "our DFT code", "energy_above_hull_meV_per_atom": 0, "magnetic_order": "none"}, "run_times": {"this_property": ["Our DFT code, r²SCAN single point with Bader charges (13 atoms, 480 k-points): 26 s on 16 vCPUs (AMD EPYC)."]}}